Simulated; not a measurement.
{"formula": "C20H18N2O8", "space_group": "P-1", "property": "Bader charges", "method": {"name": "r²SCAN+rVV10, with Bader's analysis of the density", "program": "our DFT code", "known_error": "In our tests on over 100 crystals, our DFT code's and VASP's mean charges of an element differed by 0.01 e in the median, and by about 0.3 e at most, in perchlorates, where our DFT code's match a calculation with all the electrons."}, "notes": ["Sites are numbered by element in the order of the structure's list, and are given only where an element's atoms differ by 0.05 e or more.", "A Bader charge is not an oxidation state: in a salt it's usually smaller, and in an alloy it also counts how the atoms share the space.", "Our own script averages the atoms' charges, and gives any maximum of the density on a bond between two like atoms of a non-metal or metalloid to those atoms.", "The remaining notes are on the crystal's structure and ground state.", "In a crystal of molecules, the gap in r²SCAN+rVV10 was typically 35 to 45% narrower than by G₀W₀ in our tests."], "structure": {"cell": {"a": 5.629, "b": 8.64, "c": 10.694, "alpha": 112.32, "beta": 99.69, "gamma": 106.66}, "sites": [["C", "2i", 0.0231, 0.2286, 0.2615], ["C", "2i", 0.0373, 0.3618, 0.1006], ["C", "2i", 0.0413, 0.5225, 0.9515], ["C", "2i", 0.0487, 0.6621, 0.79], ["C", "2i", 0.1979, 0.2726, 0.0474], ["C", "2i", 0.2625, 0.1647, 0.1023], ["C", "2i", 0.3373, 0.7065, 0.4803], ["C", "2i", 0.4101, 0.2192, 0.6829], ["C", "2i", 0.4555, 0.8733, 0.2548], ["C", "2i", 0.4608, 0.2894, 0.5934], ["H", "2i", 0.0376, 0.7932, 0.6539], ["H", "2i", 0.1764, 0.4702, 0.9057], ["H", "2i", 0.1693, 0.5951, 0.7426], ["H", "2i", 0.2191, 0.0566, 0.2433], ["H", "2i", 0.2086, 0.8415, 0.3948], ["H", "2i", 0.2692, 0.2801, 0.9613], ["H", "2i", 0.2436, 0.2297, 0.7191], ["H", "2i", 0.3811, 0.0894, 0.0651], ["H", "2i", 0.3373, 0.3554, 0.5662], ["O", "2i", 0.1682, 0.7802, 0.46], ["O", "2i", 0.2711, 0.9127, 0.2989], ["O", "2i", 0.3322, 0.636, 0.5601], ["O", "2i", 0.4706, 0.0917, 0.8377], ["N", "2i", 0.1734, 0.1446, 0.2062]], "relaxed_in": "r²SCAN+rVV10", "starting_structure": "a measured one from the Crystallography Open Database"}, "values": {"mean_charges_e": {"C": 0.43, "H": 0.23, "O": -1.25, "N": -1.37}, "charges_of_unlike_sites_e": {"C1": 0.52, "C2": 0.01, "C3": 0.0, "C4": 0.02, "C5": 0.01, "C6": 0.49, "C7": 1.68, "C8": -0.05, "C9": 1.72, "C10": -0.05, "H1": 0.18, "H2": 0.06, "H3": 0.12, "H4": 0.56, "H5": 0.66, "H6": 0.11, "H7": 0.06, "H8": 0.16, "H9": 0.12}, "mean_basin_volumes_Å3": {"C": 9.4, "H": 4.9, "O": 16.7, "N": 12.7}}, "ground_state": {"method": "r²SCAN+rVV10", "program": "our DFT code", "energy_above_hull_meV_per_atom": 225, "magnetic_order": "none"}, "notes_on_the_results": {"notes": ["The remaining notes are on the crystal's structure and ground state.", "Its volume ends 5% smaller than in the measured structure from which it began. The calculation leaves out thermal and zero-point expansion."]}, "run_times": {"this_property": ["Our DFT code, r²SCAN+rVV10 single point with Bader charges (48 atoms, 112 k-points): 33 s on 16 vCPUs (Intel Xeon)."]}}